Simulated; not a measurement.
{"property": "hyperfine couplings of a paramagnetic defect, as ESR and ENDOR would see them", "host": "β-Si₃N₄", "formula": "Si3N4", "defect": "Re on a site of Si", "symbol": "Re_Si", "charge": 0, "spin_S": "1/2", "method": "Every coupling is calculated by DFT, and not measured, in the plane-wave PAW program VASP 6.6.1 (a patched build), with the tensors as in Szász, Hornos, Marsman and Gali (Phys. Rev. B 88, 075202). Each is under its method's name: the screened hybrid HSE06; DD-PBE0, an unscreened hybrid with a share of 1/ε∞ = 0.248 of exact exchange (with ε∞ from r²SCAN in our DFT code); the meta-GGA r²SCAN; or the GGA PBEsol. With less exact exchange a trapped carrier tends to spread further. The cell has 168 sites, on r²SCAN's lattice from our DFT code, with the Γ point alone, a cutoff of 400 eV and the PAW files N, Re_pv and Si_GW. The starting structure and the spin came from an earlier search over sites, shapes and spins, in r²SCAN and HSE06 in our DFT code. HSE06 relaxed it at that spin, aiming at forces under 0.05 eV/Å. Each method was then made self-consistent at that one structure and spin, from HSE06's orbitals. The contact term includes VASP's perturbative term for the core's polarisation at N and Re, which VASP finds with a GGA's potential in every method. It leaves out the frozen core's polarisation at Si. No quadrupole coupling is given for Re, as the field gradient there depends too much on the PAW file or on spin–orbit coupling. The calculation is scalar-relativistic, with no spin–orbit coupling, and so has no g shift and no orbital term. It has no vibrations either. Nuclear spins, moments and abundances are from EasySpin's table, after Stone (IAEA INDC(NDS)-0658 and 0650).", "lab_check": "For transition-metal guests' own nuclei, the method missed its check against 28 measured couplings: HSE06's median error in a coupling's size was 39%, with 8 within 30%. DD-PBE0's was 39%, r²SCAN's 51% and PBEsol's 48%. Even the 16 d³ and d⁵ ions of V to Fe, which have little orbital moment, were all too small in size in HSE06, by 30 to 57%. The 5 d⁷ and d⁸ ions of Co, Ni and Cu, whose orbital term is left out, were all too large, by 15 to 216%. For nuclei other than transition-metal guests' own, the method passed its check against 73 measured couplings of 45 centres: HSE06's median error in a coupling's size was 7%, with 65 within 30%. DD-PBE0's was 7%, r²SCAN's 10% and PBEsol's 19%. HSE06's median error in 16 measured quadrupole couplings' sizes was 8%, and 58 of 71 centres had the point group of their source's model. Signs weren't checked, and many of the measured values were read from abstracts or from others' tables. Another 8 measured centres have no finished calculation.", "known_error": "In tests in HSE06 on a few centres, the largest coupling of the atom with the most spin changed by up to 7% in a cell twice as large (5 centres, in SiC, AlN, Si₃N₄ and HfO₂), by up to 3% with a higher cutoff and finer grids (9 centres), and by under 1% when relaxed further (10). In the first two of those tests, weaker couplings changed by up to 11% and 6%. All of those were at the Γ point. For five more centres in smaller cells of InGaZnO₄, In₂O₃ and ZnO, three of them at a mean-value point, the higher cutoff and finer grids changed none by over 4%. In narrower gaps the spin reaches further, and the errors are larger: for Se⁺ in Si, in PBEsol, 512 sites on a mesh changed the nearest Si's coupling by about 20%, and a weaker one by over a factor of two. Each PAW file was tested on a few small radicals or free ions, against all-electron X2C in PySCF in the same functional, with the coupling's operator by our own code. Each isotope below has VASP's error in a for the worst test with s-like spin, and for the worst with pure p or d spin, whose a comes from polarisation alone, where there was such a test. Those errors are percentages of the all-electron HSE06 value, and a positive one lies on the side away from zero. With p or d spin, much of r²SCAN's and PBEsol's difference from HSE06 in a is this error in the core's treatment, so b and the atoms' spins compare the functionals more fairly. The field gradients weren't tested in that way. Quadrupole couplings of B, Zn, Ga, Ge and In may be somewhat off. Searching 47 defects again, with three times the random moves, found a state that was over 0.1 eV lower at 5 of their 154 stable charges (3%), all in oxides.", "definitions": "Couplings are for H = S·A·I, with the state's whole spin S, and include the sign of the isotope's magnetic moment. The isotropic part a is the contact term. The axial part b is half of the dipolar principal value of largest size, so an axial tensor has a + 2b along its axis and a − b across it. At g = 2, 28.0 MHz splits a line by 1 mT. Vzz is the electric field gradient's principal value of largest size, and η is |Vxx − Vyy|/|Vzz|. In the methods other than HSE06, b and Vzz are from the principal values whose axes lie nearest to HSE06's. An atom's spin is the net spin, in electrons, of all the space that is nearer to it than to any other atom, so a vacancy's is shared among its neighbours. The parts by angular momentum are those within its PAW sphere, which misses much of a diffuse orbital and can take in some of a neighbour's. Places are in Å from the defect's middle. They and the axes are in the Cartesian frame of the primitive cell below. A small v is a vacancy.", "notes": ["Spin lies in the d shell of Re. Except in high-spin d⁵ and octahedral d³, the missing orbital term can change its couplings by up to a factor of three, or even their sign.", "No a is given for Re. ", "Re's b may be too large, through its PAW file."], "structure_in_HSE06": {"in_words": "One Re lies 0.33 Å from a 4-fold site of Si, with 5 N at 1.89 to 2.58 Å.", "atoms_as_element_x_y_z_spin": ["Re 0.00 0.00 0.00 0.71", "N 0.53 1.81 0.00 0.00", "N -0.57 -0.71 -1.69 0.09", "N -0.57 -0.71 1.69 0.09", "N 1.86 -0.85 0.00 0.03"]}, "spin_on_all_atoms_by_element": {"HSE06": {"N": 0.25, "Re": 0.71, "Si": 0.04}, "DD-PBE0": {"N": 0.25, "Re": 0.71, "Si": 0.04}, "r²SCAN": {"N": 0.27, "Re": 0.69, "Si": 0.04}, "PBEsol": {"N": 0.31, "Re": 0.64, "Si": 0.06}}, "isotopes": {"¹⁸⁷Re": {"I": "5/2", "γ/2π_MHz/T": 9.817, "Q_barn": 2.07, "natural_abundance_percent": 62.6, "tests_on_radicals": {"with pure d spin": {"all_electron_a_in_HSE06_MHz": -1908, "VASP's_error_percent": {"HSE06": -3, "r²SCAN": 2, "PBEsol": 18}}}}, "²⁹Si": {"I": "1/2", "γ/2π_MHz/T": -8.465, "natural_abundance_percent": 4.6832, "tests_on_radicals": {"with s-like spin": {"all_electron_a_in_HSE06_MHz": -416, "VASP's_error_percent": {"HSE06": 1, "r²SCAN": -5, "PBEsol": 2}}, "with pure p spin": {"all_electron_a_in_HSE06_MHz": -145, "VASP's_error_percent": {"HSE06": 3, "r²SCAN": -15, "PBEsol": 8}}, "VASP's_error_in_b_in_HSE06_percent": -1}}, "¹⁴N": {"I": "1", "γ/2π_MHz/T": 3.078, "Q_barn": 0.02044, "natural_abundance_percent": 99.632, "tests_on_radicals": {"with s-like spin": {"all_electron_a_in_HSE06_MHz": 127, "VASP's_error_percent": {"HSE06": 2, "r²SCAN": 13, "PBEsol": 5}}, "with pure p spin": {"all_electron_a_in_HSE06_MHz": 26.2, "VASP's_error_percent": {"HSE06": 6, "r²SCAN": 67, "PBEsol": 22}}, "VASP's_error_in_b_in_HSE06_percent": 3}}}, "about_the_shells": "No symmetry was imposed on the runs. The approximate point group has those of the crystal's operations that keep the nearby atoms within 0.07 Å (0.2 Å in a flexible network, if its bonds match), and the main spins and their couplings within 15%, in HSE06 or on a mesh if one was run. Spins and tensors are averaged over it, since the supercell and its k-point often have less symmetry than the defect. Where they split like nuclei by more than that, the group found is too low. A shell is the nuclei of one element that lie about as far from the defect's middle and whose principal values match within about 5% of the largest, by symmetry or by chance. Its values are their mean, and its place, neighbours and axis are those of one of them. Only the defect's own atoms, those with the most spin and the most strongly coupled are given, and none that lies nearly as close to the defect's image in the next cell. The values are for one frozen structure, whose spin can be gathered on fewer atoms than ESR finds. A real centre that hops or tunnels between like distortions shows their average, and one on another of the host's sites may differ.", "approximate_point_group": "Cs", "shells": [{"nucleus": "¹⁸⁷Re", "count": 1, "role": "the defect's own and the one with the most spin in HSE06", "place_Å": "0.00 0.00 0.00", "neighbours": "5 N at 1.89 to 2.58 Å", "spin_on_each_atom": {"HSE06": 0.71, "DD-PBE0": 0.709, "r²SCAN": 0.691, "PBEsol": 0.635}, "spin_in_its_sphere_in_HSE06": {"s": 0.007, "p": 0.004, "d": 0.712}, "axial_b_MHz": {"HSE06": -223, "DD-PBE0": -223, "r²SCAN": -194, "PBEsol": -206}, "axis_of_b_in_HSE06": "0.52 0.85 0.00"}, {"nucleus": "²⁹Si", "count": 2, "place_Å": "2.70 -1.28 -1.44", "from_the_nearest_atom_with_the_most_spin_Å": 3.31, "neighbours": "4 N at 1.72 to 1.74 Å", "spin_on_each_atom": {"HSE06": 0.008, "DD-PBE0": 0.008, "r²SCAN": 0.008, "PBEsol": 0.009}, "spin_in_its_sphere_in_HSE06": {"s": 0.003, "p": 0.004, "d": 0.001}, "isotropic_a_MHz": {"HSE06": -29.8, "DD-PBE0": -29.9, "r²SCAN": -32.1, "PBEsol": -35.0}, "axial_b_MHz": {"HSE06": -1.91, "DD-PBE0": -1.92, "r²SCAN": -1.92, "PBEsol": -1.94}, "principal_values_in_HSE06_MHz": [-33.6, -28.0, -27.8], "axis_of_b_in_HSE06": "-0.59 0.33 0.74"}, {"nucleus": "¹⁴N", "count": 2, "place_Å": "-0.57 -0.71 -1.69", "from_the_nearest_atom_with_the_most_spin_Å": 1.92, "neighbours": "2 Si at 1.69 to 1.71 Å and 1 Re at 1.92 Å", "spin_on_each_atom": {"HSE06": 0.094, "DD-PBE0": 0.094, "r²SCAN": 0.098, "PBEsol": 0.108}, "spin_in_its_sphere_in_HSE06": {"s": 0.001, "p": 0.049}, "isotropic_a_MHz": {"HSE06": 0.21, "DD-PBE0": 0.18, "r²SCAN": 3.42, "PBEsol": -0.66}, "core's_part_of_a_in_HSE06_MHz": -4.14, "axial_b_MHz": {"HSE06": 5.05, "DD-PBE0": 5.03, "r²SCAN": 5.16, "PBEsol": 5.18}, "principal_values_in_HSE06_MHz": [10.3, -5.03, -4.64], "axis_of_b_in_HSE06": "-0.68 0.72 0.14", "quadrupole_coupling_eQVzz/h_MHz": {"HSE06": -1.45, "DD-PBE0": -1.45, "r²SCAN": -1.4, "PBEsol": -1.2}, "η_in_HSE06": 0.16}, {"nucleus": "¹⁴N", "count": 1, "place_Å": "1.86 -0.85 0.00", "from_the_nearest_atom_with_the_most_spin_Å": 2.04, "neighbours": "2 Si at 1.72 Å and 1 Re at 2.04 Å", "spin_on_each_atom": {"HSE06": 0.032, "DD-PBE0": 0.033, "r²SCAN": 0.035, "PBEsol": 0.037}, "spin_in_its_sphere_in_HSE06": {"s": -0.002}, "isotropic_a_MHz": {"HSE06": -6.59, "DD-PBE0": -6.51, "r²SCAN": -3.75, "PBEsol": -5.25}, "core's_part_of_a_in_HSE06_MHz": -0.18, "axial_b_MHz": {"HSE06": 0.91, "DD-PBE0": 0.91, "r²SCAN": 0.82, "PBEsol": 0.94}, "principal_values_in_HSE06_MHz": [-8.09, -6.92, -4.77], "axis_of_b_in_HSE06": "0.00 0.00 1.00", "quadrupole_coupling_eQVzz/h_MHz": {"HSE06": -2.5, "DD-PBE0": -2.5, "r²SCAN": -2.41, "PBEsol": -2.26}, "η_in_HSE06": 0.18}, {"nucleus": "²⁹Si", "count": 2, "place_Å": "0.33 -0.15 -3.01", "from_the_nearest_atom_with_the_most_spin_Å": 3.03, "neighbours": "4 N at 1.69 to 1.74 Å", "spin_on_each_atom": {"HSE06": 0.007, "DD-PBE0": 0.007, "r²SCAN": 0.007, "PBEsol": 0.01}, "spin_in_its_sphere_in_HSE06": {"p": 0.001, "d": 0.002}, "isotropic_a_MHz": {"HSE06": 3.9, "DD-PBE0": 3.85, "r²SCAN": 4.93, "PBEsol": 2.33}, "axial_b_MHz": {"HSE06": -0.66, "DD-PBE0": -0.66, "r²SCAN": -0.7, "PBEsol": -0.85}, "principal_values_in_HSE06_MHz": [4.97, 4.15, 2.57], "axis_of_b_in_HSE06": "0.06 0.97 -0.22"}, {"nucleus": "²⁹Si", "count": 2, "place_Å": "-1.96 -1.68 1.49", "from_the_nearest_atom_with_the_most_spin_Å": 2.98, "neighbours": "4 N at 1.71 to 1.75 Å", "spin_on_each_atom": {"HSE06": 0.003, "DD-PBE0": 0.003, "r²SCAN": 0.003, "PBEsol": 0.005}, "spin_in_its_sphere_in_HSE06": {"p": 0.001, "d": 0.002}, "isotropic_a_MHz": {"HSE06": -1.48, "DD-PBE0": -1.54, "r²SCAN": -1.24, "PBEsol": -3.81}, "axial_b_MHz": {"HSE06": -0.97, "DD-PBE0": -0.97, "r²SCAN": -1.02, "PBEsol": -1.08}, "principal_values_in_HSE06_MHz": [-3.42, -1.0, -0.04], "axis_of_b_in_HSE06": "0.36 0.93 -0.02"}, {"nucleus": "²⁹Si", "count": 2, "place_Å": "-4.91 -1.30 1.45", "from_the_nearest_atom_with_the_most_spin_Å": 5.28, "neighbours": "4 N at 1.72 to 1.73 Å", "spin_on_each_atom": {"HSE06": 0.001, "DD-PBE0": 0.001, "r²SCAN": 0.001, "PBEsol": 0.001}, "spin_in_its_sphere_in_HSE06": {"p": 0.001}, "isotropic_a_MHz": {"HSE06": -2.51, "DD-PBE0": -2.5, "r²SCAN": -3.04, "PBEsol": -3.65}, "axial_b_MHz": {"HSE06": -0.29, "DD-PBE0": -0.29, "r²SCAN": -0.32, "PBEsol": -0.36}, "principal_values_in_HSE06_MHz": [-3.09, -2.24, -2.2], "axis_of_b_in_HSE06": "0.86 0.48 -0.16"}, {"nucleus": "¹⁴N", "count": 1, "place_Å": "0.53 1.81 0.00", "from_the_nearest_atom_with_the_most_spin_Å": 1.89, "neighbours": "2 Si at 1.70 to 1.72 Å and 1 Re at 1.89 Å", "spin_on_each_atom": {"HSE06": 0.001, "DD-PBE0": 0.001, "r²SCAN": 0.005, "PBEsol": 0.005}, "spin_in_its_sphere_in_HSE06": {"s": -0.001, "p": -0.01}, "isotropic_a_MHz": {"HSE06": -2.48, "DD-PBE0": -2.45, "r²SCAN": -1.75, "PBEsol": -1.72}, "core's_part_of_a_in_HSE06_MHz": 0.73, "axial_b_MHz": {"HSE06": 0.31, "DD-PBE0": 0.3, "r²SCAN": 0.27, "PBEsol": 0.23}, "principal_values_in_HSE06_MHz": [-2.88, -2.69, -1.86], "axis_of_b_in_HSE06": "0.97 0.26 0.00", "quadrupole_coupling_eQVzz/h_MHz": {"HSE06": 0.77, "DD-PBE0": 0.77, "r²SCAN": 0.82, "PBEsol": 0.72}, "η_in_HSE06": 0.32}], "agreement_between_methods": {"about": "Each is against HSE06. The overlap is 1 − Σ|s − s′|/Σ(|s| + |s′|) over all atoms, and is 1 where their spins are the same. The counts and the mean are over the shells above that have a principal value of 5 MHz or more in HSE06, and the mean is of the changes' sizes, in the principal value whose axis lies nearest to that of HSE06's largest. DD-PBE0 has nearly HSE06's share of exact exchange in this host, so their agreement is little test.", "DD-PBE0": {"overlap_of_the_atoms'_spins": 1.0, "shells_with_the_same_sign_of_a": "3 of 3", "same_strongest_shell": true, "mean_change_in_the_largest_principal_value_percent": 1}, "r²SCAN": {"overlap_of_the_atoms'_spins": 0.98, "shells_with_the_same_sign_of_a": "3 of 3", "same_strongest_shell": true, "mean_change_in_the_largest_principal_value_percent": 24}, "PBEsol": {"overlap_of_the_atoms'_spins": 0.93, "shells_with_the_same_sign_of_a": "2 of 3", "same_strongest_shell": true, "mean_change_in_the_largest_principal_value_percent": 14}}, "host_crystal": {"space_group": "P6_3/m", "primitive_cell_Å": ["0.0000 0.0000 -2.9061", "3.8027 -6.5865 0.0000", "-7.6055 0.0000 0.0000"], "supercell_matrix": [[0, 2, 1], [0, 1, -1], [-4, -1, 0]], "nearest_image_Å": 13.2}, "run_times": ["a rough start in PBEsol or PBEsol+U, an HSE06 relaxation, and the couplings in HSE06 and then in the three other methods, in VASP (168 atoms): 6,382 s on 16 vCPUs (AMD EPYC)."]}